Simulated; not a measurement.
{"material": "amorphous Ge₁₆Se₈₄", "family": "infrared chalcogenide glasses", "design": {"base": "Se", "second": "Ge", "second_percent": 16, "third": null, "third_percent": 0, "fourth": null, "fourth_percent": 0}, "nominal_atomic_percent": {"Ge": 16.0, "Se": 84.0}, "method": "One cell of this glass, which learned potentials quenched from the melt and DFT then relaxed. One cell's values scatter about the glass's. The melts were cooled under a load, which was chosen to bring six trial glasses near their measured densities. So fast a quench leaves more disorder than a real glass has, and the composition may really crystallise or unmix. VASP then calculated the cells in r²SCAN+rVV10 at one k-point, without spin. A cell counts as relaxed if no force is over 0.15 eV/Å. A learned potential proposes how the ions follow a strain or a field, and directions in which it slides are pinned. That can leave one cell's modulus a fifth too high. The moduli are Voigt's averages, an upper bound. Neighbours are counted within 0.4 Å of the sum of their covalent radii but not across four-membered rings, and their means are over the atoms. The mean bond length averages each kind of bond's median. The formation energy is from the elements' crystals and molecules, whose runs had their own cutoff and k-meshes, with no correction. The electrons' responses are plain r²SCAN's. The spectrum is of independent electrons on a finer mesh, with the empty bands raised by HSE06's shift. Tauc's line is fitted where α is 100,000 to 400,000 per cm. The index is at 1550 nm, from that spectrum alone. The index leaves out the defects' absorption, below the Tauc gap or under 0.25 eV in r²SCAN. A nearly gapless cell's index can be a fifth from the others'.", "check_against_measurements": {"summary": "Against measurements on chalcogenide films and glasses, this method's mean error, and its root-mean-square error in a change, were: density 3% low and 4% (32 cases, and 1 with no value); Young's modulus 14% low and 20% (32 cases); index 7% high and 11% (18 cases); dielectric constant κ 4% high and 24% (8 cases, and 2 with no value); Tauc gap 22% low and 29% (27 cases). Over amorphous materials of all sorts, they were 1% high and 2% for 50 bond lengths, and 1% high and 13% for 53 coordination numbers. Between like materials the Tauc gap did no better than predicting no change. There were too few cases to judge dielectric constant κ. No formation energy or thermal conductivity was compared.", "properties": {"density": {"bar": "met", "least_change_taken_as_resolved": "10%"}, "Young's modulus": {"bar": "missed, with an error in a change of 20%, against a bar of 13% and 44% for predicting no change", "least_change_taken_as_resolved": "22%"}, "refractive index": {"bar": "missed, with an error in a change of 11%, against a bar of 3.5% and 22% for predicting no change", "least_change_taken_as_resolved": "13%"}, "mean bond length": {"bar": "missed, with an error in a change of 2.7% among films, against a bar of 2% and 22% for predicting no change", "least_change_taken_as_resolved": "4%"}, "mean coordination number": {"bar": "missed, with an error in a change of 13% (15% among films), against a bar of 10% and 69% for predicting no change", "least_change_taken_as_resolved": "17%"}}, "failed": {"Tauc gap, between like materials": "an error in a change of 29%, against a bar of 9% and 24% for predicting no change"}}, "atoms_in_the_cell": {"Ge": 16, "Se": 84}, "density_g_per_cm3": 4.168, "youngs_modulus_gpa": 11.07, "mean_coordination": 2.32, "mean_bond_length_angstrom": 2.368, "formation_energy_ev_per_atom": -0.065, "bulk_modulus_gpa": 9.336, "shear_modulus_gpa": 4.25, "failures": [], "structure_from_the_learned_potential": {"cubic_cell_side_angstrom": 14.497, "positions_angstrom": {"Ge": [[13.655, 13.218, 12.762], [10.157, 9.308, 7.32], [3.757, 9.549, 1.377], [1.092, 8.328, 3.423], [0.667, 5.092, 1.452], [12.839, 1.795, 6.046], [8.549, 8.424, 11.104], [10.631, 5.367, 12.397], [3.645, 4.215, 14.379], [1.255, 7.441, 9.187], [9.504, 1.303, 6.688], [5.267, 1.492, 12.81], [13.073, 8.728, 5.034], [3.736, 9.781, 9.476], [13.135, 5.633, 10.512], [2.101, 12.83, 0.568]], "Se": [[1.792, 10.471, 0.436], [0.55, 4.198, 10.169], [4.703, 13.314, 6.343], [7.652, 1.755, 12.966], [10.9, 0.106, 8.211], [10.152, 14.108, 1.335], [8.323, 10.863, 4.293], [13.628, 14.107, 5.417], [13.736, 2.283, 13.017], [10.776, 2.264, 4.946], [10.811, 7.274, 0.925], [13.38, 7.568, 9.16], [7.581, 4.506, 6.914], [3.419, 8.685, 3.58], [4.25, 4.612, 5.663], [2.222, 4.139, 2.949], [4.051, 1.903, 0.314], [13.972, 13.087, 7.51], [2.201, 9.1, 7.782], [5.851, 10.672, 1.411], [10.118, 7.106, 8.211], [2.581, 12.398, 3.759], [5.78, 10.652, 8.608], [0.648, 10.325, 11.297], [4.347, 7.705, 10.51], [1.392, 14.017, 13.153], [4.153, 7.965, 14.165], [10.619, 9.261, 14.208], [1.457, 2.458, 6.81], [4.616, 2.551, 4.734], [11.105, 4.429, 10.259], [6.232, 7.116, 0.427], [2.815, 11.233, 11.132], [2.7, 1.149, 5.433], [0.33, 7.422, 1.385], [13.608, 12.019, 10.718], [14.317, 3.496, 5.403], [6.754, 9.903, 11.771], [1.11, 13.74, 2.524], [2.188, 7.513, 11.402], [7.077, 3.285, 1.243], [0.441, 7.254, 5.441], [5.259, 10.966, 6.356], [9.239, 13.042, 11.84], [8.529, 2.81, 8.235], [8.067, 14.257, 5.66], [8.51, 8.962, 5.641], [14.126, 10.217, 3.519], [6.833, 8.632, 2.198], [10.949, 13.203, 3.349], [11.731, 6.885, 4.39], [12.288, 10.136, 6.755], [4.562, 13.561, 3.248], [4.016, 5.329, 1.95], [13.073, 11.931, 0.207], [10.506, 9.759, 10.828], [1.979, 0.457, 9.46], [12.852, 9.807, 13.752], [9.565, 10.902, 9.004], [5.078, 4.849, 12.598], [10.386, 3.53, 13.916], [7.818, 11.605, 13.042], [7.853, 14.106, 1.711], [12.786, 6.389, 12.756], [1.706, 13.058, 7.962], [7.414, 1.592, 2.868], [4.766, 13.819, 11.962], [10.375, 10.946, 3.096], [1.4, 4.669, 13.72], [1.714, 5.244, 8.404], [5.366, 4.594, 7.716], [8.196, 0.506, 11.055], [6.456, 14.314, 7.435], [4.463, 3.043, 11.183], [9.102, 4.445, 1.168], [4.489, 13.197, 0.828], [9.938, 7.643, 3.091], [12.483, 1.827, 8.402], [13.868, 2.0, 0.865], [12.208, 0.605, 12.415], [13.073, 3.991, 1.77], [8.623, 6.612, 12.656], [7.944, 7.417, 9.004], [4.254, 0.166, 9.812]]}}, "structure_relaxed_by_dft": {"cubic_cell_side_angstrom": 14.59, "positions_angstrom": {"Ge": [[13.902, 12.991, 12.999], [10.278, 9.33, 7.43], [3.904, 9.432, 1.599], [1.081, 8.021, 3.46], [0.967, 4.918, 1.292], [12.362, 1.855, 6.444], [8.864, 8.278, 11.206], [11.024, 5.156, 12.35], [3.953, 4.203, 14.108], [1.561, 7.422, 9.178], [9.064, 1.333, 6.606], [5.475, 1.775, 11.991], [13.213, 8.53, 5.133], [3.929, 9.873, 9.381], [13.543, 5.604, 10.522], [2.068, 12.607, 0.864]], "Se": [[1.858, 10.246, 0.7], [0.972, 4.288, 10.304], [4.319, 13.724, 6.986], [7.81, 1.574, 12.449], [10.258, 14.064, 7.494], [9.317, 14.483, 1.177], [8.677, 11.779, 5.106], [13.43, 0.096, 5.187], [14.22, 1.967, 12.886], [10.479, 2.594, 5.182], [10.278, 7.497, 1.02], [13.769, 7.567, 9.222], [7.68, 4.503, 7.0], [3.417, 8.137, 3.569], [4.299, 4.665, 5.444], [2.685, 4.058, 2.691], [4.205, 1.842, 14.002], [13.735, 13.043, 6.848], [2.382, 9.122, 7.733], [5.846, 10.628, 2.319], [10.088, 7.062, 8.074], [2.358, 12.341, 4.132], [5.93, 10.836, 8.543], [0.909, 10.216, 11.379], [4.693, 7.851, 10.408], [1.585, 13.685, 13.397], [4.665, 8.226, 14.297], [10.579, 9.464, 14.381], [0.949, 2.207, 7.225], [4.095, 2.303, 5.259], [11.55, 4.336, 10.173], [6.935, 7.82, 0.433], [2.973, 11.305, 11.033], [1.84, 1.73, 5.095], [0.104, 7.101, 1.511], [13.789, 11.81, 10.948], [13.816, 3.702, 6.686], [7.053, 9.777, 11.821], [0.848, 13.473, 2.72], [2.598, 7.483, 11.366], [7.848, 4.263, 1.385], [0.449, 7.018, 5.535], [5.201, 11.598, 6.447], [9.441, 12.818, 12.123], [8.4, 2.775, 8.414], [7.139, 0.564, 5.508], [8.51, 9.579, 5.833], [14.272, 9.965, 3.572], [6.758, 8.479, 2.685], [10.59, 13.938, 3.091], [11.673, 6.872, 4.441], [12.468, 9.989, 6.833], [4.228, 13.647, 3.634], [4.501, 5.107, 1.636], [13.22, 11.788, 0.365], [10.86, 9.532, 10.928], [1.04, 14.428, 9.959], [12.912, 9.641, 14.063], [9.92, 10.858, 9.244], [5.575, 5.149, 12.654], [10.713, 3.241, 13.76], [7.921, 11.43, 13.251], [7.167, 0.562, 1.838], [13.071, 6.31, 12.774], [1.179, 13.117, 7.934], [7.404, 2.601, 2.978], [4.75, 0.011, 10.55], [10.431, 11.65, 3.421], [1.693, 4.78, 13.618], [1.954, 5.213, 8.378], [5.395, 4.841, 7.504], [8.37, 14.487, 10.885], [6.146, 0.378, 7.711], [5.105, 3.808, 10.789], [10.2, 4.168, 1.242], [4.37, 13.155, 1.274], [9.941, 7.998, 3.328], [11.731, 0.989, 8.567], [0.272, 1.637, 0.541], [12.52, 0.351, 12.711], [13.789, 3.375, 1.699], [8.995, 6.354, 12.644], [8.028, 7.44, 9.114], [2.847, 1.274, 9.771]]}}, "run_times": ["melt and quench on a learned NEP in LAMMPS, and an anneal on PET-MAD-S 1.6, 6 runs (100 atoms): 1,034 to 1,225 s each on 4 vCPUs (AMD EPYC).", "r²SCAN+rVV10 relaxation in VASP, 6 runs (100 atoms): 461 to 2,660 s each on 16 vCPUs (AMD EPYC, Intel Xeon).", "r²SCAN response to a field in VASP, 4 runs (100 atoms): 1,039 to 2,802 s each on 16 vCPUs (AMD EPYC, Intel Xeon).", "r²SCAN+rVV10 force constants in VASP, 4 runs (100 atoms): 502 to 746 s each on 16 vCPUs (AMD EPYC, Intel Xeon).", "r²SCAN+rVV10 elastic constants in VASP, 6 runs (100 atoms): 768 to 1,265 s each on 16 vCPUs (AMD EPYC, Intel Xeon).", "HSE06 levels in VASP, 4 runs (100 atoms): 193 to 287 s each on 16 vCPUs (AMD EPYC, Intel Xeon).", "r²SCAN optical spectrum in VASP, 4 runs (100 atoms): 425 to 730 s each on 16 vCPUs (AMD EPYC, Intel Xeon)."]}